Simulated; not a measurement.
{"formula": "Pd21Ge8", "space_group": "I4_1/a", "property": "Bader charges", "method": {"name": "r²SCAN, with Bader's analysis of the density", "program": "our DFT code", "known_error": "In our tests on over 100 crystals, our DFT code's and VASP's mean charges of an element differed by 0.01 e in the median, and by about 0.3 e at most, in perchlorates, where our DFT code's match a calculation with all the electrons."}, "notes": ["Sites are numbered by element in the order of the structure's list, and are given only where an element's atoms differ by 0.05 e or more.", "A Bader charge is not an oxidation state: in a salt it's usually smaller, and in an alloy it also counts how the atoms share the space.", "Our own script averages the atoms' charges, and gives any maximum of the density on a bond between two like atoms of a non-metal or metalloid to those atoms.", "Electrons between the atoms, as in an electride, count as an atom's unless the density has a maximum there."], "structure": {"origin_choice": 2, "cell": {"a": 13.143, "c": 10.067}, "sites": [["Pd", "4a", 0, 0.25, 0.125], ["Pd", "16f", 0.0143, 0.03, 0.1359], ["Pd", "16f", 0.0533, 0.3394, 0.7281], ["Pd", "16f", 0.0821, 0.3575, 0.3462], ["Pd", "16f", 0.0911, 0.0032, 0.4274], ["Pd", "16f", 0.2023, 0.4724, 0.1384], ["Ge", "16f", 0.0958, 0.3737, 0.9713], ["Ge", "16f", 0.0968, 0.0468, 0.677]], "relaxed_in": "r²SCAN", "starting_structure": "a calculated one from the Materials Project"}, "values": {"mean_charges_e": {"Pd": -0.19, "Ge": 0.49}, "charges_of_unlike_sites_e": {"Pd1": -0.25, "Pd2": -0.19, "Pd3": -0.22, "Pd4": -0.13, "Pd5": -0.2, "Pd6": -0.18, "Ge1": 0.46, "Ge2": 0.52}, "mean_basin_volumes_Å3": {"Pd": 15.9, "Ge": 12.6}}, "ground_state": {"method": "r²SCAN", "program": "our DFT code", "energy_above_hull_meV_per_atom": 0, "magnetic_order": "none"}, "run_times": {"this_property": ["Our DFT code, r²SCAN single point with Bader charges (58 atoms, 108 k-points): 2.0 min on 16 vCPUs (AMD EPYC)."]}}